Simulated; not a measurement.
{"material": "amorphous SiO₂/largely crystalline HfO₂ with an oxide layer of 75% Sn and 25% Ga", "family": "dipole layers between amorphous silica and largely crystalline hafnia", "design": {"dopant": "Sn", "codopant": "Ga", "share": 25}, "added_cations_1e14_per_cm2": {"Ga": 1.81, "Sn": 5.44}, "method": "Learned potentials made this structure. NEP89 quenched the two films, and PET-MAD relaxed them, and then, with every mass set to 25 u, melted the middle of the stack at 5000 K, held it at 3200 K for 4.5 ps, cooled it to 1400 K in 9 ps and then to 100 K, and relaxed it. r²SCAN at 500 eV (PAW, Γ point, dipole correction) then relaxed it for up to 12 steps, towards 0.12 eV/Å. Atoms tagged 0 stayed where the potentials put them, and those tagged 2 moved as one body. The undoped stacks' and crystalline oxides' values were calculated beforehand in the DFT code, with the same PAW files. A threshold shift is the vacuum step of a blank, which is the same stack with a layer of HfO₂, less this stack's.", "check_against_measurements": "This method missed its check: for six elements, differences between mean shifts were 0.32 V off, where 0.25 was allowed and predicting no change gives 0.44. That supports a large change's direction, and not its size. The other quantities are unchecked. No measured shift was compared for Ga. No measured shift was compared for Sn.", "limits": "There is no silicon channel, gate metal or fixed charge, and the layer was put at the interface by hand. The potentials have no explicit long-range electrostatics. PET-MAD's energies favour large dipoles more than r²SCAN's do, so it probably exaggerates differences between layers. The slab's free faces can set its gap. The melt's height is fixed by an assumed volume for each oxide, which the added thickness mostly repeats.", "note": "This is one small glass. Its step scatters from glass to glass by 0.6 to 1.2 V, depending on the layer, so only the mean of many is a prediction. A state's shares are as the DFT code divides it among the atoms, and another division would give other shares.", "zero_of_the_shifts": "The blank only adds HfO₂ to HfO₂, which should shift nothing, yet its vacuum step lies 0.26 ± 0.05 V from that of the stack with no layer, for an unknown cause. So the zero of these shifts is unsure by about that much, and those from the blank were mostly more negative than the measured ones.", "threshold_shift_of_all_cells_V": {"mean": 0.114, "standard_error": 0.069, "cells": 120, "mean_from_the_stack_with_no_layer": 0.375}, "r2SCAN": {"vacuum_step_hafnia_less_silica_eV": -1.742, "slab_gap_eV": 3.091, "highest_filled_state_shares": {"O": 0.96, "Si": 0.0, "Hf": 0.04, "Sn": 0.01, "Ga": 0.0}, "lowest_empty_state_shares": {"O": 0.59, "Si": 0.01, "Hf": 0.04, "Sn": 0.31, "Ga": 0.04}, "threshold_shift_V": 0.968, "largest_force_left_eV_per_angstrom": 0.109, "dopants": {"Ga": {"effective_coordination_number": 3.88, "oxygen_bond_angstrom": 1.853, "share_of_its_oxygens_on_Si": 0.12, "share_of_its_oxygens_on_Hf": 0.5}, "Sn": {"effective_coordination_number": 4.57, "oxygen_bond_angstrom": 1.996, "share_of_its_oxygens_on_Si": 0.22, "share_of_its_oxygens_on_Hf": 0.57}}, "Si_O_Si_bridges": 45, "oxygens_on_one_Si": 6, "O_O_bonds": 0}, "structure_from_the_learned_potentials": {"cell_angstrom": [10.5, 10.5, 29.0], "elements": "O O O O O O Si O O O O Si O Si O O O O O O Si Si O O O Si O O Si Si O O Si O O O Si Si O O O Si O Si O Si O O O O O Si Si Si O O Si Si O Si O Si O Si O O O Si O O O Si O O O Hf O O O Hf Hf Hf O O O Hf Hf O O O O O O O O O O O Hf O O Hf O Hf O Hf O O Hf Hf O O Hf O O Hf Hf Hf O O O O O Hf Hf Hf O O O O O O Hf O O O Hf Hf O O Hf Hf O O O O O Sn O O Sn O O O Sn O O Sn O Ga O O Ga Sn Sn O O", "tags": "10001101011011010100010001101011110100110100101110011000110110110010001012112222121121221212222111111221211221212112211222212111121221121112221211111111111111111111111", "positions_angstrom": [[0.049, 4.794, 12.819], [0.661, 9.747, 8.131], [6.392, 0.08, 5.866], [7.056, 6.276, 7.756], [9.426, 1.557, 11.75], [6.622, 4.504, 9.715], [3.548, 4.322, 8.378], [1.165, 1.457, 13.146], [1.014, 5.761, 5.508], [2.324, 8.647, 10.046], [9.576, 3.6, 17.882], [2.032, 4.522, 5.807], [4.111, 7.091, 11.343], [6.389, 9.441, 9.89], [0.21, 8.219, 6.013], [8.75, 1.806, 9.315], [8.786, 9.761, 6.856], [3.594, 5.384, 9.556], [6.623, 9.384, 8.28], [3.448, 2.837, 9.025], [7.683, 5.137, 8.687], [3.637, 8.602, 11.028], [4.848, 4.446, 7.408], [6.923, 8.059, 5.93], [3.56, 4.6, 5.155], [10.264, 6.328, 9.502], [7.355, 3.3, 11.855], [0.083, 6.417, 7.919], [1.687, 10.0, 9.394], [8.781, 2.547, 7.88], [7.051, 8.091, 10.49], [2.506, 5.068, 12.008], [1.998, 8.99, 13.487], [3.203, 9.272, 12.428], [0.452, 0.403, 5.752], [1.078, 2.995, 11.1], [10.4, 6.648, 6.309], [6.131, 1.59, 6.433], [0.709, 5.235, 10.17], [8.786, 7.944, 12.442], [1.228, 3.154, 5.358], [1.046, 4.531, 11.578], [7.602, 1.926, 6.992], [0.953, 1.858, 6.319], [10.456, 7.651, 10.383], [5.069, 4.354, 5.802], [8.741, 5.849, 9.679], [4.85, 9.415, 10.342], [7.115, 5.953, 12.034], [2.431, 1.623, 6.928], [10.278, 2.245, 7.373], [0.611, 1.575, 11.666], [8.599, 0.766, 10.545], [3.51, 1.493, 8.121], [5.62, 2.829, 5.481], [5.017, 1.381, 7.587], [7.26, 7.559, 12.01], [6.548, 4.594, 11.352], [8.871, 6.285, 5.823], [3.787, 5.526, 11.158], [1.088, 0.5, 10.537], [7.275, 6.494, 6.164], [4.974, 4.573, 11.689], [9.947, 8.636, 11.549], [2.263, 4.556, 7.419], [8.531, 4.134, 7.748], [7.027, 0.321, 10.543], [10.399, 9.663, 6.685], [6.222, 5.468, 5.409], [3.064, 0.186, 8.93], [9.322, 9.821, 10.616], [7.186, 9.444, 6.745], [9.425, 0.955, 18.355], [3.94, 10.118, 23.833], [3.919, 9.028, 20.082], [9.141, 7.947, 19.729], [9.176, 2.471, 21.831], [7.436, 7.678, 23.787], [7.442, 10.12, 23.836], [5.687, 3.719, 23.415], [5.626, 2.686, 19.595], [7.439, 1.06, 22.31], [6.259, 8.374, 12.995], [8.894, 9.018, 17.836], [3.938, 2.425, 23.782], [0.613, 10.143, 17.875], [3.942, 6.305, 22.309], [9.189, 10.441, 22.022], [2.124, 4.055, 18.205], [3.937, 4.868, 23.841], [0.406, 9.032, 19.612], [2.182, 2.465, 21.83], [0.442, 4.864, 23.845], [9.184, 7.719, 21.83], [5.691, 10.442, 22.018], [7.44, 3.772, 19.529], [2.101, 7.496, 14.145], [3.565, 6.023, 16.424], [2.168, 2.588, 19.706], [0.387, 3.831, 20.073], [7.505, 6.59, 20.232], [5.692, 8.97, 23.407], [5.685, 2.468, 21.827], [4.004, 5.119, 18.155], [7.437, 4.869, 23.845], [9.305, 2.476, 19.73], [5.677, 9.218, 18.199], [0.432, 2.422, 23.786], [9.186, 3.719, 23.42], [5.683, 7.851, 19.678], [5.691, 5.189, 22.025], [3.926, 1.272, 20.163], [7.439, 6.308, 22.315], [3.843, 6.522, 19.906], [2.49, 9.062, 17.954], [2.193, 8.967, 23.408], [0.443, 6.302, 22.313], [7.406, 0.029, 18.397], [5.558, 10.48, 15.546], [2.198, 7.714, 21.823], [7.432, 2.426, 23.788], [3.946, 7.675, 23.781], [9.19, 5.192, 22.033], [2.175, 7.839, 19.666], [3.939, 1.056, 22.308], [0.41, 5.084, 18.548], [0.211, 0.71, 16.114], [7.481, 9.088, 19.952], [0.35, 6.512, 20.164], [0.448, 7.673, 23.78], [7.434, 1.3, 20.06], [2.191, 5.187, 22.023], [9.19, 8.971, 23.413], [3.985, 3.784, 19.887], [9.003, 6.349, 18.119], [0.44, 10.114, 23.838], [5.442, 1.957, 16.124], [3.927, 10.374, 18.624], [5.855, 6.254, 18.306], [2.187, 10.439, 22.019], [0.438, 1.054, 22.312], [2.188, 3.718, 23.415], [0.48, 1.37, 20.272], [5.692, 7.717, 21.823], [6.07, 2.776, 14.496], [8.006, 0.429, 13.71], [2.205, 9.995, 14.724], [9.283, 7.55, 16.396], [2.136, 1.04, 18.291], [5.553, 1.163, 18.197], [1.986, 7.109, 16.064], [0.521, 8.509, 16.455], [5.281, 3.616, 17.651], [1.671, 6.632, 18.073], [9.434, 2.222, 16.425], [7.762, 7.969, 15.315], [0.804, 3.15, 15.554], [1.812, 1.423, 15.003], [7.595, 1.425, 16.673], [10.469, 4.464, 14.572], [8.885, 3.364, 14.774], [0.067, 5.947, 15.789], [7.408, 5.413, 18.784], [7.683, 2.355, 13.507], [6.84, 9.524, 14.471], [0.593, 9.069, 12.611], [3.51, 1.922, 15.819]]}, "structure_after_r2SCAN": {"cell_angstrom": [10.5, 10.5, 29.0], "elements": "O O O O O O Si O O O O Si O Si O O O O O O Si Si O O O Si O O Si Si O O Si O O O Si Si O O O Si O Si O Si O O O O O Si Si Si O O Si Si O Si O Si O Si O O O Si O O O Si O O O Hf O O O Hf Hf Hf O O O Hf Hf O O O O O O O O O O O Hf O O Hf O Hf O Hf O O Hf Hf O O Hf O O Hf Hf Hf O O O O O Hf Hf Hf O O O O O O Hf O O O Hf Hf O O Hf Hf O O O O O Sn O O Sn O O O Sn O O Sn O Ga O O Ga Sn Sn O O", "tags": "10001101011011010100010001101011110100110100101110011000110110110010001012112222121121221212222111111221211221212112211222212111121221121112221211111111111111111111111", "positions_angstrom": [[-0.085, 4.563, 12.704], [0.661, 9.747, 8.131], [6.392, 0.08, 5.866], [7.056, 6.276, 7.756], [9.374, 1.372, 11.73], [6.589, 4.46, 9.65], [3.548, 4.322, 8.378], [1.155, 1.325, 13.097], [1.014, 5.761, 5.508], [2.346, 8.571, 9.977], [9.161, 3.13, 17.681], [2.032, 4.522, 5.807], [4.01, 6.994, 11.402], [6.346, 9.35, 9.877], [0.21, 8.219, 6.013], [8.736, 1.73, 9.29], [8.786, 9.761, 6.856], [3.553, 5.389, 9.549], [6.623, 9.384, 8.28], [3.448, 2.837, 9.025], [7.683, 5.137, 8.687], [3.589, 8.508, 11.039], [4.848, 4.446, 7.408], [6.923, 8.059, 5.93], [3.56, 4.6, 5.155], [10.267, 6.243, 9.489], [7.228, 3.137, 11.732], [0.083, 6.417, 7.919], [1.71, 9.939, 9.368], [8.781, 2.547, 7.88], [6.984, 7.949, 10.385], [2.406, 4.922, 11.963], [1.877, 8.807, 13.472], [3.084, 9.156, 12.434], [0.452, 0.403, 5.752], [1.022, 2.824, 11.022], [10.4, 6.648, 6.309], [6.131, 1.59, 6.433], [0.65, 5.062, 10.086], [8.688, 7.828, 12.36], [1.228, 3.154, 5.358], [0.964, 4.357, 11.499], [7.602, 1.926, 6.992], [0.953, 1.858, 6.319], [10.521, 7.515, 10.429], [5.069, 4.354, 5.802], [8.724, 5.84, 9.69], [4.82, 9.327, 10.381], [7.07, 5.799, 11.975], [2.431, 1.623, 6.928], [10.278, 2.245, 7.373], [0.56, 1.426, 11.636], [8.586, 0.635, 10.471], [3.51, 1.493, 8.121], [5.62, 2.829, 5.481], [5.017, 1.381, 7.587], [7.184, 7.404, 11.899], [6.459, 4.473, 11.275], [8.871, 6.285, 5.823], [3.696, 5.438, 11.16], [1.056, 0.334, 10.551], [7.275, 6.494, 6.164], [4.893, 4.468, 11.638], [9.883, 8.519, 11.507], [2.263, 4.556, 7.419], [8.531, 4.134, 7.748], [7.01, 0.211, 10.557], [10.399, 9.663, 6.685], [6.222, 5.468, 5.409], [3.064, 0.186, 8.93], [9.282, 9.67, 10.511], [7.186, 9.444, 6.745], [9.056, 0.44, 18.162], [3.599, 9.557, 23.602], [3.555, 8.501, 19.81], [8.821, 7.413, 19.511], [8.835, 1.911, 21.6], [7.095, 7.117, 23.556], [7.101, 9.56, 23.605], [5.346, 3.158, 23.184], [5.313, 2.153, 19.407], [7.098, 0.5, 22.08], [6.103, 8.181, 12.823], [8.583, 8.524, 17.656], [3.596, 1.864, 23.552], [0.194, 9.7, 17.661], [3.601, 5.744, 22.079], [8.848, 9.88, 21.791], [1.82, 3.577, 18.0], [3.596, 4.308, 23.61], [0.113, 8.508, 19.361], [1.841, 1.904, 21.599], [0.101, 4.304, 23.614], [8.843, 7.158, 21.599], [5.35, 9.881, 21.787], [7.116, 3.26, 19.388], [1.993, 7.301, 14.103], [3.285, 5.697, 16.36], [1.837, 2.067, 19.478], [0.055, 3.293, 19.801], [7.179, 6.06, 20.02], [5.351, 8.41, 23.177], [5.344, 1.908, 21.596], [3.715, 4.606, 17.955], [7.096, 4.309, 23.614], [8.967, 1.964, 19.516], [5.358, 8.7, 17.974], [0.091, 1.862, 23.555], [8.845, 3.159, 23.189], [5.359, 7.334, 19.453], [5.35, 4.629, 21.795], [3.583, 0.724, 19.928], [7.098, 5.748, 22.084], [3.486, 5.974, 19.663], [2.255, 8.478, 17.588], [1.852, 8.406, 23.177], [0.102, 5.742, 22.082], [7.066, -0.494, 18.193], [5.204, 10.105, 15.386], [1.857, 7.153, 21.592], [7.091, 1.866, 23.557], [3.605, 7.115, 23.55], [8.849, 4.632, 21.802], [1.826, 7.303, 19.451], [3.598, 0.495, 22.077], [0.078, 4.575, 18.268], [-0.142, 0.356, 15.928], [7.142, 8.554, 19.729], [0.021, 5.968, 19.945], [0.106, 7.112, 23.549], [7.084, 0.76, 19.85], [1.85, 4.626, 21.792], [8.849, 8.411, 23.182], [3.662, 3.237, 19.668], [8.657, 5.868, 17.926], [0.099, 9.553, 23.608], [5.16, 1.588, 15.955], [3.614, 9.858, 18.356], [5.547, 5.745, 18.125], [1.846, 9.878, 21.788], [0.097, 0.494, 22.082], [1.847, 3.158, 23.185], [0.151, 0.824, 20.029], [5.351, 7.157, 21.592], [5.744, 2.411, 14.301], [7.777, 0.166, 13.625], [2.026, 9.758, 14.763], [8.972, 7.081, 16.189], [1.802, 0.496, 18.041], [5.224, 0.662, 17.983], [1.867, 7.017, 16.045], [0.146, 8.149, 16.224], [5.08, 3.158, 17.483], [1.22, 6.196, 17.831], [9.058, 1.835, 16.169], [7.454, 7.678, 15.189], [0.444, 2.832, 15.475], [1.537, 1.162, 15.001], [7.272, 0.999, 16.485], [10.158, 4.127, 14.411], [8.564, 3.03, 14.572], [-0.354, 5.529, 15.637], [7.096, 4.876, 18.572], [7.358, 2.048, 13.305], [6.592, 9.256, 14.361], [0.475, 8.955, 12.619], [3.221, 1.696, 15.794]]}, "run_times": ["melt and quench of 2 cells with the learned potential PET-MAD, 64 runs (167 atoms): 2,105 to 6,058 s each on 4 vCPUs (AMD EPYC, Intel Xeon).", "r²SCAN relaxation, 128 runs (167 atoms): 113 to 1,350 s each on 16 vCPUs (AMD EPYC, Intel Xeon).", "HSE06 single point, 4 runs (167 atoms): 551 to 1,048 s each on 16 vCPUs (Intel Xeon)."]}